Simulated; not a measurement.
{"formula": "CaCuZnGa2", "space_group": "I-4m2", "property": "electric field gradients and quadrupole couplings", "method": {"name": "r²SCAN", "program": "dft", "known_error": "In our tests on 74 crystals, 83 quadrupole couplings of various elements lay typically 10% from the measured ones, and within 25% four times in five, though small ones can be far off."}, "notes": ["The gradients are for atoms at rest. Vzz is the tensor's principal value of largest size. A coupling is the size of eQVzz/h, for the isotope's tabulated quadrupole moment Q (Stone, IAEA, INDC(NDS)-0833, 2021)."], "caution": "Some of these results are doubtful; see the notes after them.", "structure": {"cell": {"a": 4.2, "c": 10.3}, "sites": [["Ca", "2a", 0, 0, 0], ["Cu", "2c", 0, 0.5, 0.25], ["Zn", "2d", 0, 0.5, 0.75], ["Ga", "4e", 0, 0, 0.3782]], "relaxed_in": "r²SCAN", "starting_structure": "a calculated one from the Alexandria database"}, "values": {"sites": {"Ca": {"Vzz_1e21_V_per_m2": 0.55, "asymmetry": 0.0, "isotope": "43Ca", "quadrupole_coupling_size_MHz": 0.54, "highest_NQR_line_MHz": 0.116}, "Cu": {"Vzz_1e21_V_per_m2": -0.14, "asymmetry": 0.0, "Vzz_axis": "along c", "isotope": "63Cu", "quadrupole_coupling_size_MHz": 0.751, "highest_NQR_line_MHz": 0.375}, "Zn": {"Vzz_1e21_V_per_m2": -0.33, "asymmetry": 0.0, "isotope": "67Zn", "quadrupole_coupling_size_MHz": 0.961, "highest_NQR_line_MHz": 0.288}, "Ga": {"Vzz_1e21_V_per_m2": 1.61, "asymmetry": 0.1, "isotope": "69Ga", "quadrupole_coupling_size_MHz": 6.66, "highest_NQR_line_MHz": 3.33}}}, "ground_state": {"method": "r²SCAN", "program": "dft", "energy_above_hull_meV_per_atom": 41, "magnetic_order": "none"}, "notes_on_the_results": {"notes": ["At Cu, a coarser mesh of k-points changes the gradient by 13%.", "By Löwdin's projections, Cu's d orbitals hold 9.72 electrons, and dxy + dx²−y² − (dxz + dyz)/2 − dz² is +0.01, with z along the axis of Vzz. These counts move charge from anions to cations, so they compare only between sites with like neighbours, and to about 0.03 electron. A positive imbalance makes Vzz more positive, but uneven p orbitals, which aren't counted, often outweigh it.", "At Ca, Zn and Ga, a coarser mesh of k-points may change the gradient by up to a quarter, or by 0.04 × 10²¹ V/m² where it is small."]}, "run_times": {"this_property": ["r²SCAN single point with electric field gradients, 2 runs (5 atoms): 15 s (2,025 k-points) and 31 s (4,608 k-points) on 4 vCPUs (AMD EPYC).", "r²SCAN single point (5 atoms, 972 k-points): 22 s on 4 vCPUs (AMD EPYC).", "Together these used 4.5 vCPU-minutes."]}}